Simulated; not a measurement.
{"formula": "Au(O2)F", "space_group": "C222_1", "property": "refractive index and optical absorption", "method": {"name": "r²SCAN+rVV10 by independent particles, moved to HSE06's gap, without excitons, local fields, phonons or spin–orbit coupling", "program": "dft", "known_error": "In our tests on 54 crystals with direct gaps over 1.2 eV, it missed the refractive index measured below the gap by 3% on average, while Abbe numbers were about a quarter too high, and absorption near the edge was often only half the measured."}, "notes": ["Local fields would lower the index and the absorption most for light polarised perpendicular to its layers. In our tests on four layered semiconductors, that index less the one within the layers was 0.2 to 0.6 too high, so a large birefringence may be half the real one, and a small one many times too small or of the wrong sign. If p, d or f levels of Au form a band edge, spin–orbit coupling mixes them, which can brighten a weak or forbidden transition, though not one that parity forbids, and can shrink the spread between polarisations.", "Local fields, which are strong in an O–O pair, would lower the index most along its bond, and can halve the birefringence.", "The onsets share the error of HSE06's gap. In our one test on a compound with trivalent Cu, Ag or Au, the mixed-valent AgO, HSE06's gap was a few tenths of an eV narrower than the measured one, though it often overstates other metals' gaps between d levels.", "Coordinates of k are in the reciprocal axes of the conventional cell."], "caution": "Some of these results are doubtful; see the notes after them.", "values": {"refractive_index_at_long_wavelengths": 2.62, "electronic_permittivity": 6.88, "refractive_index_at_589_nm": 3.36, "refractive_index_at_589_nm_by_polarisation": {"along a": 3.83, "along b": 2.93, "along c": 3.26}, "birefringence_at_long_wavelengths": 0.749, "birefringence_at_589_nm": 0.895, "abbe_number": null, "onset_of_direct_absorption_at_1_per_μm_eV": 2.26, "onset_above_band_gap_eV": 0.39, "onset_of_direct_absorption_at_10_per_μm_eV": 2.38, "direct_absorption_at_589_nm_per_μm": 0, "efficiency_of_an_ideal_solar_cell_0.5_μm_thick_by_direct_absorption_percent": 13.6}, "structure": {"cell": {"a": 6.755, "b": 7.639, "c": 4.172}, "sites": [["Au", "4a", 0.2246, 0, 0], ["O", "8c", 0.0952, 0.3643, 0.7847], ["F", "4b", 0, 0.1277, 0.25]], "relaxed_in": "r²SCAN+rVV10", "starting_structure": "a calculated one from the Open Quantum Materials Database"}, "ground_state": {"method": "r²SCAN+rVV10", "program": "dft", "energy_above_hull_meV_per_atom": 145, "magnetic_order": "none"}, "notes_on_the_results": {"notes": ["Every transition is moved up by 0.82 eV, which makes the least direct gap 2.25 eV, as in HSE06. The band gap in HSE06 is 1.87 eV, and without phonons nothing is absorbed between the two.", "The transition across r²SCAN+rVV10's least direct gap, at a point near k = (0.27, 0.02, 0), is weak: its Kane energy 2|p|²/m is 0.28 eV, as a mean over polarisations (0.00 along a, 0.63 along b and 0.22 along c). The first transition at that point whose mean Kane energy is 1 eV or more lies 0.81 eV higher.", "Some polarisation reaches 1 per μm at 2.25 eV, and at 2.36 eV all of them do, a spread of 0.11 eV. By axis, it is first reached at 2.36 eV along a, 2.25 eV along b and 2.27 eV along c.", "Up to 9 eV, the mean ε₂, smoothed by 0.1 eV, has peaks of 15 at 2.9 eV, 11 at 3.7 eV, 1.9 at 5.3 eV and 1.9 at 5.9 eV.", "The mean index rises by 1.0900 from 656 to 486 nm, for an Abbe number of 2.2, which doesn't count, since the crystal absorbs at or near those wavelengths.", "Sunlight (AM1.5G) offers 17.7 mA/cm² above the band gap of 1.87 eV, of which a film 500 nm thick on a mirror, with no reflection at its front, absorbs 9.5 by direct transitions. With only the radiative loss of a perfect absorber with that gap, a film's efficiency would be 13.6%. With so indirect a gap a real film also absorbs with a phonon's help, as silicon does, and could be far more efficient.", "Spin–orbit coupling, which is left out, narrows the least direct gap by 0.08 eV, and may move the onsets by as much.", "In hindsight, the test on AgO probably shows no error of HSE06's.", "The remaining notes are on the crystal's structure and ground state.", "The crystal's relaxation began in space group P2_1 with 8 atoms in the primitive cell, and ended within 0.03 Å of the higher symmetry of space group C222_1.", "In our tests on compounds of Rh, Ir, Pd, Pt or Au with oxygen or a halogen, so narrow a gap in r²SCAN+rVV10 was typically 45 to 65% narrower than HSE06's, which may itself be too wide."]}, "run_times": {"this_property": ["HSE06 single point with band energies (8 atoms, 128 k-points, bands at 2 k-points): 18 s on 16 vCPUs (AMD EPYC).", "r²SCAN+rVV10 single point with independent-particle optics (8 atoms, 160 k-points, 80-point k-mesh for the optics, 63 bands, k·p interpolation between the k-points): 26 s on 4 vCPUs (AMD EPYC).", "r²SCAN+rVV10 single point with independent-particle optics (8 atoms, 160 k-points, 1 k-point for the optics, 11 empty bands): 21 s on 4 vCPUs (AMD EPYC).", "Together these used 7.9 vCPU-minutes."]}}